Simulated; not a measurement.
{"formula": "K2SrNb6Cl18", "space_group": "R-3", "property": "surface energy and band edges", "of": {"face": "(0 1 -1 2)", "termination": "Cl, with K at 0.59 Å, 2 Cl at 1.57 Å and Nb at 2.47 Å beneath it as cut"}, "method": {"name": "r²SCAN on a slab, with HSE06 for the band edges that are marked so", "program": "dft", "known_error": "In our tests on ten faces, ionisation energies were on average 0.4 eV off in HSE06 and 0.8 in r²SCAN, and up to 1.1 and 1.7 too low (MgO), and seven faces' affinities 0.3 and 0.4 eV off on average, and up to 0.9 and 1.2; the surface energy is untested."}, "notes": ["The cut isn't flat, but goes round some atoms.", "The cut breaks 12.4 K–Cl (3.31 to 3.67 Å) and 2.1 Sr–Cl (2.92 Å) bonds per nm², for the two new faces together.", "The slab is bare and stoichiometric. A learned potential (PET-OMat) chose its cut and starting positions, from which r²SCAN relaxed it, with its middle held. A reconstruction may have been missed.", "The remaining notes are on the crystal's structure and ground state.", "The gap of a halide in r²SCAN is typically 25 to 35% too narrow, by our tests."], "values": {"surface_energy_J_per_m2": 0.18, "ionisation_energy_eV": 4.99, "electron_affinity_eV": 3.8, "ionisation_energy_hse06_eV": 5.14, "electron_affinity_hse06_eV": 3.58, "gap_at_face_eV": 1.19, "tensile_surface_stress_averaged_over_directions_N_per_m": 0.1, "outer_atoms_move_out_from_slab_middle_A": {"Cl": -0.06}}, "structure": {"cell": {"a": 9.397, "c": 26.126}, "sites": [["K", "6c", 0, 0, 0.2777], ["Sr", "3a", 0, 0, 0], ["Nb", "18f", 0.029, 0.1924, 0.5455], ["Cl", "18f", 0.0341, 0.2255, 0.3917], ["Cl", "18f", 0.0425, 0.2758, 0.937], ["Cl", "18f", 0.0727, 0.248, 0.1667]], "relaxed_in": "r²SCAN", "starting_structure": "a measured one from the Crystallography Open Database", "slab": {"atoms": 81, "thickness_A": 20.7, "surface_cell": {"a": 9.4, "b": 10.26, "gamma": 90.0}}}, "ground_state": {"method": "r²SCAN", "program": "dft", "energy_above_hull_meV_per_atom": 0, "magnetic_order": "none"}, "notes_on_the_results": {"notes": ["Another cut of this face gives 0.23 J/m²."]}, "run_times": {"this_property": ["The learned potential PET-OMat, first guess at the structure, which DFT may not use (27 atoms): 12 s on 4 vCPUs (AMD EPYC).", "The learned potential PET-OMat, screening and relaxations of candidate slabs, 5 runs: from 1.8 min (at most 128 atoms, 1 face) to 9.1 min (at most 128 atoms, 13 faces) on 16 vCPUs, summing to 19 min.", "r²SCAN relaxation in a fixed cell, 10 runs (cell with vacuum): from 26 s (54 atoms, 4 k-points, 6 steps) to 2.4 min (162 atoms, 6 k-points, 4 steps) on 16 vCPUs, summing to 13 min.", "r²SCAN single point, 21 runs: from 12 s (54 atoms, 16 k-points) to 12 min (162 atoms, 24 k-points, cell with vacuum) on 16 vCPUs, summing to 32 min.", "r²SCAN single point, 2 runs (27 atoms, 24 k-points): 46 to 47 s each on 4 vCPUs (Intel Xeon).", "r²SCAN single point with band energies, 5 runs (bands at 14 k-points, cell with vacuum): from 71 s (81 atoms, 6 k-points) to 4.7 min (162 atoms, 6 k-points) on 16 vCPUs, summing to 12 min.", "r²SCAN single point with band energies, 2 runs (27 atoms, bands at 1 k-point): 19 s (16 k-points) and 20 s (25 k-points) on 4 vCPUs (Intel Xeon).", "HSE06 single point with band energies (27 atoms, 25 k-points, bands at 2 k-points): 41 s on 16 vCPUs (AMD EPYC).", "HSE06 single point, 5 runs (cell with vacuum): from 1.8 min (54 atoms, 4 k-points) to 4.8 min (108 atoms, 2 k-points) on 16 vCPUs, summing to 16 min.", "Together these used 25 vCPU-hours.", "These runs were for 6 cuts of its faces together."]}}